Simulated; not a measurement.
{"formula": "Sc6As2P3S", "space_group": "C2/m", "property": "plasma frequency and Fermi velocity", "method": {"name": "r²SCAN", "program": "The DFT code and BoltzTraP2 26.3.1", "known_error": "In our tests on 28 metals, its plasma frequencies missed the measured ones by 13% in the median and were mostly too high, most of all in the magnets Fe and FeSn, at 1.7 and 2.6 times the measured."}, "notes": ["BoltzTraP2 interpolated the bands from 262 irreducible k-points. The sums over the Fermi surface are at 300 K, without spin–orbit coupling. The plasma frequency is Drude's, unscreened. All electrons are taken to have one mean free path λ, which isn't calculated. Correlations that make electrons heavier are left out."], "values": {"plasma_frequency_eV": 3.42, "rms_fermi_velocity_1e5_m_per_s": 7.08, "resistivity_times_mean_free_path_1e-16_ohm_m2": 30.5, "lowest_plasma_frequency_eV": 3.03, "highest_plasma_frequency_eV": 3.68, "resistivity_times_mean_free_path_along_best_axis_1e-16_ohm_m2": 26.9, "resistivity_times_mean_free_path_along_worst_axis_1e-16_ohm_m2": 38.2}, "structure": {"cell": {"a": 16.498, "b": 3.784, "c": 7.583, "beta": 103.33}, "sites": [["Sc", "4i", 0.1648, 0, 0.0875], ["Sc", "4i", 0.1677, 0, 0.5784], ["Sc", "4i", 0.4981, 0, 0.755], ["As", "4i", 0.3343, 0, 0.1686], ["P", "2a", 0, 0, 0], ["P", "4i", 0.334, 0, 0.6657], ["S", "2c", 0, 0, 0.5]], "relaxed_in": "r²SCAN", "starting_structure": "a calculated one from the Alexandria database"}, "ground_state": {"method": "r²SCAN", "program": "dft", "energy_above_hull_meV_per_atom": 6, "magnetic_order": "none"}, "notes_on_the_results": {"notes": ["The plasma frequency is 3.68 eV along b, 3.52 at 2° from the normal to the ab plane and 3.03 at 2° from a, with a root mean square of 3.42. On their own k-mesh, these sums have 0.17 states per eV and atom at the Fermi level.", "The resistivity times λ is 26.9 × 10⁻¹⁶ Ω m² along b, 28.6 normal to the ab plane and 38.2 along a, with a harmonic mean of 30.5."]}, "run_times": {"this_property": ["r²SCAN single point with band energies, 3 runs (12 atoms, 240 k-points): from 12 s (bands at 86 k-points) to 15 s (bands at 262 k-points) on 16 vCPUs (AMD EPYC), summing to 39 s.", "BoltzTraP2, band interpolation and Boltzmann transport, 2 runs (12 atoms, 4 bands): 4 s (262 irreducible k-points) and 5 s (86 irreducible k-points) on 4 vCPUs (AMD EPYC).", "Together these used 11 vCPU-minutes."]}}